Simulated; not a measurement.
{"formula": "CaCo2As2", "space_group": "I4/mmm", "property": "magnetic moments under pressure", "method": {"name": "r²SCAN, from cells of slightly less and more volume with the shape and atoms relaxed, at 0 K", "program": "dft", "known_error": "In our tests of r²SCAN on three strongly magnetic metals, the net moment's fall with pressure was within 12% of the measured one in two of them, but three times too small in YFe₂, and in 29 crystals whose d ln m/d ln V was 1 or more, another meta-GGA found no magnetic order in half, and typically differed by a factor of two in the rest."}, "notes": ["The remaining notes are on the crystal's structure and ground state.", "r²SCAN puts the magnetic metals Cr, Fe and Co too low in energy beside many of their compounds, so one that has been made can seem unstable, most of all where that element is among its competing phases.", "r²SCAN can give a metal moments that are too large, or that the real one lacks, and can choose the wrong order."], "structure": {"cell": {"a": 4.005, "c": 10.099}, "sites": [["Ca", "2a", 0, 0, 0], ["Co", "4d", 0, 0.5, 0.25], ["As", "4e", 0, 0, 0.3638]], "relaxed_in": "r²SCAN", "starting_structure": "a calculated one from the Materials Project"}, "values": {"log_moment_slope_with_log_volume": 0.6, "hydrostatic_bulk_modulus_GPa": 89.7}, "ground_state": {"method": "r²SCAN", "program": "dft", "energy_above_hull_meV_per_atom": 1, "magnetic_order": "ferromagnetic"}, "notes_on_the_results": {"notes": ["With 2% less and more volume (steps of 0.02 in ln V), and the shape and atoms relaxed, in the same magnetic order, the pressure changes by +1.92 and −1.66 GPa, which is a bulk modulus of 89.7 GPa. Each 1% of volume changes a by 0.25% and c by 0.51%.", "The integral of the spin density's size, which is 0.39 μB per atom, changes by −1.22% when squeezed and by +1.18% when stretched, so d ln m/d ln V is 0.60. The net moment changes by −0.022 and +0.022 μB per formula unit."]}, "run_times": {"this_property": ["r²SCAN relaxation in a fixed cell, 7 runs (5 atoms, 1,125 k-points, spin-polarised): from 7 s (1 step) to 12 s (3 steps) on 16 vCPUs (AMD EPYC), summing to 64 s."]}}